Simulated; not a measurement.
{"material": "amorphous AlDyO₃ on 4H-SiC", "family": "amorphous insulators on GaN and silicon carbide", "design": {"channel": "4H-SiC", "host": "Dy", "guest": "Al", "share": 0.5, "nitrogen": 0}, "what": "one cell of amorphous AlDyO₃", "formula": "Al22Dy22O66", "method": "Quenched from the melt with the learned potential PET-MAD, which also gave the vibrations, and relaxed with its cell in r²SCAN (our DFT code). The gap with vibrations is from one snapshot, so its difference from the gap at rest is noisy. A gap is at Γ. It passes over one filled level for every 20 anions, and up to as many empty ones that are spread over fewer than ten atoms. The optical permittivity is from r²SCAN in VASP.", "check_against_measurements": {"summary": "Barriers for holes were compared with 18 photoemission values from three groups, mostly of simple oxides on GaN. A change of insulator within one group's values was 0.63 eV off, against 1.03 eV for predicting no change, but among the metal oxides alone it was hardly better than predicting no change. Barriers for electrons failed the same check (1.6 eV off, no better than no change), and oxynitrides, the interface's own dipole and the other properties are unchecked.", "properties": {"barrier for holes": {"bar": "missed, with an error in a change of 0.63 eV, where 0.5 was allowed and predicting no change gives 1.03", "least_change_taken_as_resolved": "0.65 eV"}}, "failed": {"barrier for electrons": "an error in a change of 1.63 eV, against a bar of 0.50 and 1.60 for predicting no change"}}, "known_limit": "Against 12 measured cases on GaN and SiC, ten of this method's conduction edges were within about 0.8 eV, as often high as low. MgO's was about 3 eV too low, and that of an oxide of Al and Ti 1.5 eV too high. So a change in the barrier for electrons between insulators was no better than predicting none. Where our DFT code holds a lanthanide's 4f shell in the core, it uses pslibrary's PAW files with an added f projector. That projector was set by agreement with VASP, so a repeat in VASP isn't wholly independent.", "caveats": ["The learned potential treated Dy as Y. DFT has Dy with its 4f shell in the core, so the edges leave out any 4f levels.", "By our own rule, a cell is partly crystallised if its cations' strongest Bragg peak is over half a perfect crystal's. Glassy ones have 0.15 to 0.4 of it, and some lie between.", "The hybrid's gaps of these glasses can miss those of real films by about 2 eV either way. Silica's is 9.9 eV against a measured 8.9 (Afanas'ev and Stesmans, 2000), and MgO's barriers on GaN are 2.3 eV for holes and 0.1 for electrons, against a measured 1.2 and 2.8 (Supardan and colleagues, 2019)."], "quench_ps": 13.8, "partly_crystallised": false, "density_g_cm3": 5.913, "optical_permittivity_zz": 3.226, "gap_ev": {"r2scan": 4.144, "hse06": 5.174, "dielectric_dependent_pbe0": 6.474, "dielectric_dependent_pbe0_with_vibrations": 6.356}, "cations": {"Al": {"anions_around": 4.318, "median_bond_angstrom": 1.782}, "Dy": {"anions_around": 6.5, "median_bond_angstrom": 2.289}}, "largest_force_left_ev_angstrom": 0.048, "structure_from_learned_potential": {"lattice_angstrom": [[11.395, 0.0, 0.0], [0.0, 11.395, 0.0], [0.0, 0.0, 11.395]], "sites_fractional": [["Dy", 0.5896, 0.7004, 0.59], ["O", 0.0885, 0.1423, 0.462], ["O", 0.0378, 0.1174, 0.7209], ["Dy", 0.4757, 0.4142, 0.7212], ["Al", 0.324, 0.7359, 0.0881], ["Dy", 0.4871, 0.718, 0.8638], ["O", 0.6925, 0.3875, 0.0624], ["Al", 0.3927, 0.9176, 0.2855], ["Al", 0.2006, 0.0774, 0.3762], ["O", 0.9137, 0.5882, 0.649], ["Al", 0.5619, 0.364, 0.9777], ["O", 0.3104, 0.1052, 0.9053], ["Dy", 0.9968, 0.265, 0.8319], ["Al", 0.9766, 0.5301, 0.7762], ["Al", 0.5666, 0.9442, 0.7383], ["Al", 0.2107, 0.3966, 0.7079], ["O", 0.1984, 0.3421, 0.8629], ["Dy", 0.9491, 0.0708, 0.0506], ["Al", 0.318, 0.6043, 0.6232], ["O", 0.0521, 0.4095, 0.7086], ["O", 0.9505, 0.5445, 0.1939], ["O", 0.3528, 0.0168, 0.4147], ["O", 0.1486, 0.5922, 0.3329], ["Dy", 0.805, 0.5564, 0.0579], ["O", 0.807, 0.3594, 0.294], ["O", 0.6161, 0.5587, 0.7411], ["Al", 0.7259, 0.4546, 0.7765], ["O", 0.4381, 0.5564, 0.5287], ["O", 0.4609, 0.8112, 0.0353], ["O", 0.8593, 0.1574, 0.8993], ["O", 0.3944, 0.0539, 0.1864], ["O", 0.8259, 0.9272, 0.0653], ["O", 0.5157, 0.9081, 0.5866], ["Dy", 0.7763, 0.8317, 0.9054], ["Dy", 0.3125, 0.8553, 0.5588], ["Dy", 0.4561, 0.0002, 0.0117], ["O", 0.0233, 0.7942, 0.2271], ["O", 0.174, 0.6504, 0.0942], ["O", 0.6243, 0.0905, 0.7173], ["O", 0.3837, 0.7896, 0.3923], ["Al", 0.9934, 0.1025, 0.5732], ["O", 0.6015, 0.2719, 0.2634], ["O", 0.4329, 0.9266, 0.8199], ["O", 0.8537, 0.4785, 0.8656], ["Dy", 0.0965, 0.7755, 0.9287], ["Dy", 0.6017, 0.4339, 0.373], ["O", 0.8615, 0.1639, 0.5247], ["O", 0.4085, 0.6383, 0.1761], ["Dy", 0.3403, 0.3316, 0.4803], ["O", 0.9543, 0.8778, 0.8311], ["Al", 0.1614, 0.2406, 0.2082], ["O", 0.0805, 0.1909, 0.9839], ["O", 0.1507, 0.9273, 0.364], ["Al", 0.8358, 0.49, 0.5541], ["O", 0.6756, 0.5801, 0.2616], ["O", 0.2644, 0.2199, 0.3294], ["Dy", 0.6849, 0.9471, 0.3608], ["O", 0.539, 0.3318, 0.5428], ["O", 0.823, 0.1704, 0.1612], ["O", 0.5917, 0.0936, 0.4595], ["O", 0.5445, 0.8946, 0.2499], ["O", 0.6306, 0.3401, 0.8335], ["O", 0.1071, 0.0911, 0.2228], ["Al", 0.7283, 0.2882, 0.1806], ["O", 0.9438, 0.4388, 0.4538], ["O", 0.9123, 0.7162, 0.0203], ["O", 0.9972, 0.9452, 0.5879], ["O", 0.2068, 0.6979, 0.5652], ["O", 0.0816, 0.593, 0.8644], ["Al", 0.7665, 0.6702, 0.3685], ["Dy", 0.0673, 0.5776, 0.5096], ["Al", 0.3101, 0.0143, 0.7792], ["Dy", 0.6782, 0.1498, 0.8955], ["O", 0.4092, 0.7211, 0.6801], ["O", 0.2224, 0.4657, 0.5527], ["Al", 0.137, 0.9168, 0.2004], ["Dy", 0.9236, 0.1758, 0.3366], ["O", 0.7778, 0.7738, 0.2408], ["Al", 0.4634, 0.0424, 0.5274], ["O", 0.4151, 0.4174, 0.3239], ["Al", 0.0727, 0.6419, 0.2099], ["O", 0.7781, 0.3816, 0.6499], ["O", 0.2617, 0.287, 0.0975], ["O", 0.3007, 0.7045, 0.9317], ["Al", 0.2278, 0.2231, 0.9583], ["Dy", 0.3392, 0.6069, 0.3492], ["O", 0.3287, 0.3028, 0.6695], ["Al", 0.8893, 0.8126, 0.1424], ["O", 0.6693, 0.6796, 0.9914], ["O", 0.6991, 0.7857, 0.4549], ["Dy", 0.5856, 0.7277, 0.1636], ["O", 0.0836, 0.9231, 0.0545], ["O", 0.4477, 0.4563, 0.9373], ["O", 0.6406, 0.8069, 0.7561], ["O", 0.2804, 0.8553, 0.1824], ["Dy", 0.9763, 0.8566, 0.4184], ["O", 0.7155, 0.5578, 0.4857], ["O", 0.1872, 0.918, 0.7657], ["O", 0.0417, 0.3207, 0.2547], ["Al", 0.9437, 0.4311, 0.299], ["Dy", 0.6854, 0.2097, 0.5824], ["Al", 0.0412, 0.9581, 0.7362], ["O", 0.3049, 0.5199, 0.7542], ["O", 0.8723, 0.9908, 0.3416], ["O", 0.5285, 0.2155, 0.0189], ["Dy", 0.2514, 0.5178, 0.9489], ["O", 0.6321, 0.9725, 0.9228], ["O", 0.9179, 0.6758, 0.4173], ["O", 0.3476, 0.0547, 0.6343], ["Dy", 0.4274, 0.2369, 0.2026]]}, "structure_after_r2scan": {"lattice_angstrom": [[11.15, 0.158, 0.091], [0.158, 11.507, -0.078], [0.091, -0.078, 11.438]], "sites_fractional": [["Dy", 0.5945, 0.6966, 0.583], ["O", 0.0795, 0.1366, 0.466], ["O", 0.0175, 0.1257, 0.7188], ["Dy", 0.4822, 0.431, 0.7076], ["Al", 0.3239, 0.7403, 0.0841], ["Dy", 0.4928, 0.7069, 0.8624], ["O", 0.693, 0.4045, 0.0515], ["Al", 0.3999, 0.9178, 0.2863], ["Al", 0.1967, 0.071, 0.3825], ["O", 0.9257, 0.5807, 0.6418], ["Al", 0.5608, 0.389, 0.9696], ["O", 0.3064, 0.1013, 0.9061], ["Dy", 0.983, 0.272, 0.8376], ["Al", 0.9869, 0.529, 0.771], ["Al", 0.5594, 0.9378, 0.7263], ["Al", 0.2185, 0.391, 0.7134], ["O", 0.2061, 0.3464, 0.8725], ["Dy", 0.9323, 0.0588, 0.0308], ["Al", 0.3151, 0.6071, 0.6231], ["O", 0.059, 0.4014, 0.7127], ["O", 0.9859, 0.5333, 0.1787], ["O", 0.3477, 0.01, 0.4154], ["O", 0.1759, 0.5925, 0.328], ["Dy", 0.8254, 0.5593, 0.0549], ["O", 0.7967, 0.4185, 0.2568], ["O", 0.6291, 0.5656, 0.7322], ["Al", 0.7339, 0.4553, 0.7733], ["O", 0.4432, 0.5529, 0.5357], ["O", 0.4655, 0.8089, 0.0344], ["O", 0.8374, 0.1683, 0.8973], ["O", 0.4169, 0.0527, 0.193], ["O", 0.8125, 0.9168, 0.0899], ["O", 0.5229, 0.9092, 0.5726], ["Dy", 0.7643, 0.8367, 0.9179], ["Dy", 0.3005, 0.8499, 0.5478], ["Dy", 0.4451, 0.9908, 0.0131], ["O", 0.0234, 0.7888, 0.2345], ["O", 0.1772, 0.6647, 0.0889], ["O", 0.614, 0.0825, 0.7199], ["O", 0.3832, 0.7883, 0.3891], ["Al", 0.9781, 0.1003, 0.5728], ["O", 0.6203, 0.272, 0.2607], ["O", 0.4307, 0.9229, 0.817], ["O", 0.8636, 0.4747, 0.8615], ["Dy", 0.0958, 0.7841, 0.9282], ["Dy", 0.6114, 0.4316, 0.3771], ["O", 0.8429, 0.1507, 0.5101], ["O", 0.4098, 0.6344, 0.1591], ["Dy", 0.3476, 0.3278, 0.4798], ["O", 0.9384, 0.9142, 0.8567], ["Al", 0.1656, 0.2297, 0.2175], ["O", 0.0719, 0.1835, 0.976], ["O", 0.1424, 0.92, 0.3769], ["Al", 0.8482, 0.4799, 0.5531], ["O", 0.5998, 0.6168, 0.3246], ["O", 0.2667, 0.2137, 0.3383], ["Dy", 0.6738, 0.9556, 0.3896], ["O", 0.5507, 0.3419, 0.5406], ["O", 0.8366, 0.1866, 0.1565], ["O", 0.5686, 0.111, 0.4702], ["O", 0.5576, 0.8856, 0.2656], ["O", 0.6285, 0.3488, 0.8241], ["O", 0.1143, 0.0816, 0.2353], ["Al", 0.7371, 0.3069, 0.167], ["O", 0.9488, 0.4265, 0.4428], ["O", 0.9187, 0.7214, 0.0116], ["O", 0.9814, 0.9454, 0.5978], ["O", 0.1959, 0.6966, 0.5708], ["O", 0.0842, 0.6009, 0.8592], ["Al", 0.7644, 0.6608, 0.3717], ["Dy", 0.0782, 0.5675, 0.4943], ["Al", 0.3006, 0.0069, 0.7833], ["Dy", 0.653, 0.1565, 0.8943], ["O", 0.4093, 0.7237, 0.6736], ["O", 0.2276, 0.4588, 0.5545], ["Al", 0.1316, 0.9132, 0.2102], ["Dy", 0.9253, 0.1544, 0.3278], ["O", 0.7874, 0.7016, 0.2152], ["Al", 0.4482, 0.0418, 0.5324], ["O", 0.4233, 0.4084, 0.3236], ["Al", 0.0884, 0.6414, 0.2133], ["O", 0.7899, 0.3755, 0.6495], ["O", 0.2609, 0.2698, 0.1034], ["O", 0.3005, 0.7165, 0.9255], ["Al", 0.2225, 0.2222, 0.9612], ["Dy", 0.3739, 0.6035, 0.3401], ["O", 0.3435, 0.301, 0.6707], ["Al", 0.8906, 0.7997, 0.1465], ["O", 0.6744, 0.6756, 0.9873], ["O", 0.7297, 0.7904, 0.4586], ["Dy", 0.5876, 0.7241, 0.1639], ["O", 0.0762, 0.9219, 0.0655], ["O", 0.4586, 0.4957, 0.9235], ["O", 0.6415, 0.8092, 0.7567], ["O", 0.2851, 0.864, 0.1819], ["Dy", 0.9634, 0.8444, 0.4304], ["O", 0.7282, 0.5527, 0.4876], ["O", 0.1706, 0.9209, 0.7784], ["O", 0.0355, 0.3049, 0.255], ["Al", 0.9496, 0.4305, 0.287], ["Dy", 0.6784, 0.2099, 0.5948], ["Al", 0.0249, 0.971, 0.7448], ["O", 0.3024, 0.5221, 0.7511], ["O", 0.8637, 0.9738, 0.3367], ["O", 0.5166, 0.2498, 0.0173], ["Dy", 0.2524, 0.53, 0.9445], ["O", 0.6283, 0.9841, 0.9467], ["O", 0.9259, 0.6605, 0.4039], ["O", 0.3301, 0.0413, 0.6363], ["Dy", 0.4395, 0.2376, 0.203]]}, "run_times": ["r²SCAN and HSE06 on the channel's crystal in our DFT code (8 atoms): 8 s on 16 vCPUs (Intel Xeon).", "melt, quench and vibrations of the glass with PET-MAD, 6 runs (110 atoms): 908 to 1,233 s each on 4 vCPUs (Intel Xeon).", "r²SCAN relaxation of the glass in our DFT code, 6 runs (110 atoms): 151 to 735 s each on 16 vCPUs (AMD EPYC, Intel Xeon).", "levels of the glass in our DFT code, once with HSE06 and twice with dielectric-dependent PBE0, 6 runs (110 atoms): 207 to 403 s each on 16 vCPUs (AMD EPYC, Intel Xeon).", "melt and quench of the insulator on the channel with PET-MAD, 10 runs (280 atoms): 691 to 2,024 s each on 16 vCPUs (AMD EPYC, Intel Xeon).", "r²SCAN relaxation of the stack in our DFT code, 10 runs (376 atoms): 154 to 596 s each on 16 vCPUs (AMD EPYC, Intel Xeon)."]}